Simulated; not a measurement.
{"material": "Ge₀.₉₀₆₂₅Sn₀.₀₉₃₇₅/GaAs₀.₄₃₇₅P₀.₄₃₇₅Sb₀.₁₂₅ on GaAs(110)", "family": "junctions between semiconductors of different families", "design": {"substrate": "GaAs", "face": "110", "first": "Ge0.90625Sn0.09375", "second": "GaAs0.4375P0.4375Sb0.125"}, "junction": "Ge₀.₉₀₆₂₅Sn₀.₀₉₃₇₅/GaAs₀.₄₃₇₅P₀.₄₃₇₅Sb₀.₁₂₅ on GaAs(110)", "substrate": "GaAs", "face": "110", "method": "VASP. Each layer is strained to the substrate's lattice and relaxed in r²SCAN+rVV10. Its band edges are HSE06's, plus the shift that spin–orbit coupling gives the valence edge in r²SCAN. A superlattice of the two, relaxed in r²SCAN, lines them up. An alloy's conduction edge is the centre of its lowest unfolded valley. Its valence edge comes from the centre of its cell's three top levels, split again by the standard three-band formula, with its parents' calculated splitting under this strain and the cell's own strength of spin–orbit coupling.", "check_against_measurements": {"summary": "Against 14 measured junctions between families, the barrier for holes missed by 0.38 eV on average and by up to 0.75. Ten have germanium or its tin alloy as one side, six of them from one laboratory, and all ten steps came out too large in size. Only two join a III–V to a II–VI, and both came out about 0.2 eV too small. The other two, with silicon and copper chloride, came out 0.6 eV too small, and silicon-rich layers were left out of these rules after that was seen. Ten were measured on (001), where the offset depends on the interface's make-up, and all were calculated on (110). Barriers for electrons missed by 0.34 on average, their changes were no better than predicting none, and the gaps weren't scored.", "properties": {"barrier for holes": {"bar": "missed, with values 0.38 eV off on average against a bar of 0.34, though its error in a change is 0.17 where predicting no change has 0.49", "least_change_taken_as_resolved": "0.65 eV"}}, "failed": {"barrier for electrons": "an error in a change of 0.34 eV, against a bar of 0.17 and 0.33 for predicting no change"}}, "limits": "The atoms are at rest and the interfaces abrupt. Each layer is taken as coherent and uniform, whether or not it could be grown so. This method's gaps are mostly too small, by up to about 0.3 eV in cubic III–V compounds, 0.5 in cubic II–VI ones and 0.9 in ZnO, so it can close a narrow gap that is really open. Real interfaces between families mix and dope each other, which is left out. Against the centre of the top levels in cells of 256 atoms, in r²SCAN without spin–orbit coupling, an alloy's valence edge was mostly within 0.04 eV, but up to 0.12 too low in alloys of very unlike anions, whose highest, partly localised level lay up to 0.18 above it. The small cell also mixes the valleys, so the conduction edge can lie 0.3 eV above the cell's lowest level, and is then uncertain by about 0.1.", "definition": "A barrier is the step in energy that a carrier meets in passing from the first layer into the second, as the mean of the superlattice's two interfaces. For electrons it is the second layer's conduction edge less the first's, and for holes the first layer's valence edge less the second's.", "barriers_eV": {"HSE06": {"electrons": 0.334, "holes": 0.744}, "HSE06 with spin–orbit coupling": {"electrons": 0.334, "holes": 0.758}}, "alignment_as_calculated": "of type I, with both carriers in the first layer, though its smaller barrier is near enough to zero for the method's error to change the type", "first_layer": {"material": "Ge0.90625Sn0.09375", "cell": "one special quasirandom structure of 32 atoms", "unstrained_a_by_Vegards_law_A": 5.733, "mean_strain_in_plane_percent": -1.43, "strain_along_growth_axis_percent": 0.88, "mean_tensile_stress_in_plane_GPa": -2.5, "mean_bond_lengths_A": {"Ge–Ge": 2.445, "Ge–Sn": 2.567, "Sn–Sn": 2.691}, "band_gap_eV": {"HSE06": 0.471, "HSE06 with spin–orbit coupling": 0.366}, "HSE06_valleys_above_conduction_edge_eV": {"L": [0.25, 0.24, 0.0, 0.0], "Γ": [0.1], "Δ": [0.43, 0.42, 0.24], "X": [0.59, 0.54, 0.31]}, "splitting_of_top_two_valence_bands_from_its_parents_under_this_strain_eV": 0.104, "small_cells_own_highest_level_above_the_valence_edge_eV": 0.015, "structure_before_relaxing": {"cell_A": [[7.992, 0.0, 0.0], [0.0, 11.302, 0.0], [0.0, 0.0, 8.178]], "symbols": ["Ge", "Ge", "Ge", "Ge", "Ge", "Ge", "Ge", "Ge", "Ge", "Ge", "Ge", "Ge", "Ge", "Ge", "Sn", "Ge", "Ge", "Ge", "Ge", "Ge", "Ge", "Ge", "Ge", "Ge", "Ge", "Ge", "Ge", "Ge", "Ge", "Sn", "Ge", "Sn"], "positions_A": [[0.0, 0.0, 1.022], [0.0, 1.413, 3.067], [1.998, 2.826, 3.067], [1.998, 4.238, 1.022], [0.0, 0.0, 5.111], [0.0, 1.413, 7.156], [1.998, 2.826, 7.156], [1.998, 4.238, 5.111], [0.0, 5.651, 1.022], [0.0, 7.064, 3.067], [1.998, 8.476, 3.067], [1.998, 9.889, 1.022], [0.0, 5.651, 5.111], [0.0, 7.064, 7.156], [1.998, 8.476, 7.156], [1.998, 9.889, 5.111], [3.996, 0.0, 1.022], [3.996, 1.413, 3.067], [5.994, 2.826, 3.067], [5.994, 4.238, 1.022], [3.996, 0.0, 5.111], [3.996, 1.413, 7.156], [5.994, 2.826, 7.156], [5.994, 4.238, 5.111], [3.996, 5.651, 1.022], [3.996, 7.064, 3.067], [5.994, 8.476, 3.067], [5.994, 9.889, 1.022], [3.996, 5.651, 5.111], [3.996, 7.064, 7.156], [5.994, 8.476, 7.156], [5.994, 9.889, 5.111]]}, "structure_after_relaxing": {"cell_A": [[7.992, 0.0, 0.0], [0.0, 11.302, 0.0], [0.0, 0.0, 8.179]], "symbols": ["Ge", "Ge", "Ge", "Ge", "Ge", "Ge", "Ge", "Ge", "Ge", "Ge", "Ge", "Ge", "Ge", "Ge", "Sn", "Ge", "Ge", "Ge", "Ge", "Ge", "Ge", "Ge", "Ge", "Ge", "Ge", "Ge", "Ge", "Ge", "Ge", "Sn", "Ge", "Sn"], "positions_A": [[-0.011, 0.052, 1.056], [-0.003, 1.447, 3.054], [1.979, 2.831, 3.052], [1.979, 4.2, 1.04], [0.062, 0.13, 5.083], [0.015, 1.431, 7.172], [1.998, 2.857, 7.172], [1.98, 4.207, 5.094], [0.002, 5.614, 1.039], [0.013, 7.034, 3.05], [1.995, 8.492, 3.061], [1.989, 9.98, 1.124], [-0.018, 5.638, 5.097], [-0.053, 6.959, 7.176], [1.92, 8.581, 7.148], [1.984, 9.991, 4.998], [4.014, 0.032, 1.042], [3.998, 1.453, 3.054], [6.01, 2.815, 3.066], [6.008, 4.186, 1.054], [3.932, 0.109, 5.095], [3.979, 1.428, 7.171], [5.992, 2.833, 7.156], [6.007, 4.186, 5.079], [3.989, 5.536, 1.125], [3.978, 7.028, 3.045], [5.992, 8.403, 2.982], [6.013, 9.897, 1.047], [4.007, 5.563, 5.002], [4.059, 6.948, 7.168], [6.084, 8.477, 7.258], [6.007, 9.886, 5.104]]}}, "second_layer": {"material": "GaAs0.4375P0.4375Sb0.125", "cell": "one special quasirandom structure of 32 atoms", "unstrained_a_by_Vegards_law_A": 5.614, "mean_strain_in_plane_percent": 0.66, "strain_along_growth_axis_percent": -0.32, "mean_tensile_stress_in_plane_GPa": 1.2, "mean_bond_lengths_A": {"Ga–As": 2.457, "Ga–P": 2.387, "Ga–Sb": 2.574}, "band_gap_eV": {"HSE06": 1.549, "HSE06 with spin–orbit coupling": 1.458}, "HSE06_valleys_above_conduction_edge_eV": {"Γ": [0.0], "L": [0.11, 0.1, 0.21, 0.2], "Δ": [0.3, 0.28, 0.29], "X": [0.36, 0.33, 0.32]}, "splitting_of_top_two_valence_bands_from_its_parents_under_this_strain_eV": 0.05, "small_cells_own_highest_level_above_the_valence_edge_eV": 0.031, "structure_before_relaxing": {"cell_A": [[7.992, 0.0, 0.0], [0.0, 11.302, 0.0], [0.0, 0.0, 7.908]], "symbols": ["Ga", "As", "Ga", "As", "Ga", "P", "Ga", "P", "Ga", "As", "Ga", "As", "Ga", "As", "Ga", "As", "Ga", "Sb", "Ga", "P", "Ga", "P", "Ga", "P", "Ga", "As", "Ga", "Sb", "Ga", "P", "Ga", "P"], "positions_A": [[0.0, 0.0, 0.989], [0.0, 1.413, 2.966], [1.998, 2.826, 2.966], [1.998, 4.238, 0.989], [0.0, 0.0, 4.943], [0.0, 1.413, 6.92], [1.998, 2.826, 6.92], [1.998, 4.238, 4.943], [0.0, 5.651, 0.989], [0.0, 7.064, 2.966], [1.998, 8.476, 2.966], [1.998, 9.889, 0.989], [0.0, 5.651, 4.943], [0.0, 7.064, 6.92], [1.998, 8.476, 6.92], [1.998, 9.889, 4.943], [3.996, 0.0, 0.989], [3.996, 1.413, 2.966], [5.994, 2.826, 2.966], [5.994, 4.238, 0.989], [3.996, 0.0, 4.943], [3.996, 1.413, 6.92], [5.994, 2.826, 6.92], [5.994, 4.238, 4.943], [3.996, 5.651, 0.989], [3.996, 7.064, 2.966], [5.994, 8.476, 2.966], [5.994, 9.889, 0.989], [3.996, 5.651, 4.943], [3.996, 7.064, 6.92], [5.994, 8.476, 6.92], [5.994, 9.889, 4.943]]}, "structure_after_relaxing": {"cell_A": [[7.992, 0.0, 0.0], [0.0, 11.302, 0.0], [0.0, 0.0, 7.914]], "symbols": ["Ga", "As", "Ga", "As", "Ga", "P", "Ga", "P", "Ga", "As", "Ga", "As", "Ga", "As", "Ga", "As", "Ga", "Sb", "Ga", "P", "Ga", "P", "Ga", "P", "Ga", "As", "Ga", "Sb", "Ga", "P", "Ga", "P"], "positions_A": [[0.079, 0.129, 0.933], [0.0, 1.469, 3.0], [1.923, 2.958, 3.04], [1.992, 4.252, 0.955], [-0.047, -0.002, 5.007], [0.003, 1.467, 6.892], [1.996, 2.8, 6.855], [1.989, 4.261, 4.988], [-0.051, 5.628, 0.965], [-0.0, 7.02, 2.998], [2.001, 8.47, 2.972], [1.982, 9.882, 0.948], [0.009, 5.566, 4.974], [0.001, 7.023, 6.897], [2.031, 8.39, 6.916], [1.993, 9.88, 4.983], [3.9, 0.061, 0.838], [3.995, 1.454, 2.99], [6.066, 2.979, 2.964], [6.004, 4.253, 0.95], [4.051, -0.074, 5.07], [3.995, 1.463, 6.877], [5.999, 2.827, 6.915], [6.003, 4.252, 4.976], [4.05, 5.643, 0.94], [3.998, 7.02, 2.996], [5.992, 8.446, 3.115], [5.998, 9.885, 0.966], [3.986, 5.581, 4.994], [3.998, 7.011, 6.895], [5.96, 8.361, 6.807], [6.004, 9.87, 5.001]]}}, "superlattice_before_relaxing": {"cell_A": [[7.992, 0.0, 0.0], [0.0, 11.302, 0.0], [0.0, 0.0, 32.186]], "symbols": ["Ge", "Ge", "Ge", "Ge", "Ge", "Ge", "Ge", "Ge", "Ge", "Ge", "Ge", "Ge", "Ge", "Ge", "Sn", "Ge", "Ge", "Ge", "Ge", "Ge", "Ge", "Ge", "Ge", "Ge", "Ge", "Ge", "Ge", "Ge", "Ge", "Sn", "Ge", "Sn", "Ge", "Ge", "Ge", "Ge", "Ge", "Ge", "Ge", "Ge", "Ge", "Ge", "Ge", "Ge", "Ge", "Ge", "Sn", "Ge", "Ge", "Ge", "Ge", "Ge", "Ge", "Ge", "Ge", "Ge", "Ge", "Ge", "Ge", "Ge", "Ge", "Sn", "Ge", "Sn", "Ga", "As", "Ga", "As", "Ga", "P", "Ga", "P", "Ga", "As", "Ga", "As", "Ga", "As", "Ga", "As", "Ga", "Sb", "Ga", "P", "Ga", "P", "Ga", "P", "Ga", "As", "Ga", "Sb", "Ga", "P", "Ga", "P", "Ga", "As", "Ga", "As", "Ga", "P", "Ga", "P", "Ga", "As", "Ga", "As", "Ga", "As", "Ga", "As", "Ga", "Sb", "Ga", "P", "Ga", "P", "Ga", "P", "Ga", "As", "Ga", "Sb", "Ga", "P", "Ga", "P"], "positions_A": [[7.981, 0.052, 1.056], [7.989, 1.447, 3.054], [1.979, 2.831, 3.052], [1.979, 4.2, 1.04], [0.062, 0.13, 5.083], [0.015, 1.431, 7.172], [1.998, 2.857, 7.172], [1.98, 4.207, 5.094], [0.002, 5.614, 1.039], [0.013, 7.034, 3.05], [1.995, 8.492, 3.061], [1.989, 9.98, 1.124], [7.974, 5.638, 5.097], [7.938, 6.959, 7.176], [1.92, 8.581, 7.148], [1.984, 9.991, 4.998], [4.014, 0.032, 1.042], [3.998, 1.453, 3.054], [6.01, 2.815, 3.066], [6.008, 4.186, 1.054], [3.932, 0.109, 5.095], [3.979, 1.428, 7.171], [5.992, 2.833, 7.156], [6.007, 4.186, 5.079], [3.989, 5.536, 1.125], [3.978, 7.028, 3.045], [5.992, 8.403, 2.982], [6.013, 9.897, 1.047], [4.007, 5.563, 5.002], [4.059, 6.948, 7.168], [6.084, 8.477, 7.258], [6.007, 9.886, 5.104], [7.981, 0.052, 9.236], [7.989, 1.447, 11.233], [1.979, 2.831, 11.231], [1.979, 4.2, 9.22], [0.062, 0.13, 13.262], [0.015, 1.431, 15.351], [1.998, 2.857, 15.351], [1.98, 4.207, 13.273], [0.002, 5.614, 9.218], [0.013, 7.034, 11.23], [1.995, 8.492, 11.241], [1.989, 9.98, 9.304], [7.974, 5.638, 13.277], [7.938, 6.959, 15.355], [1.92, 8.581, 15.327], [1.984, 9.991, 13.178], [4.014, 0.032, 9.221], [3.998, 1.453, 11.233], [6.01, 2.815, 11.245], [6.008, 4.186, 9.233], [3.932, 0.109, 13.274], [3.979, 1.428, 15.35], [5.992, 2.833, 15.336], [6.007, 4.186, 13.258], [3.989, 5.536, 9.304], [3.978, 7.028, 11.224], [5.992, 8.403, 11.161], [6.013, 9.897, 9.227], [4.007, 5.563, 13.181], [4.059, 6.948, 15.348], [6.084, 8.477, 15.438], [6.007, 9.886, 13.283], [0.079, 0.129, 17.291], [0.0, 1.469, 19.358], [1.923, 2.958, 19.398], [1.992, 4.252, 17.314], [7.945, 11.3, 21.365], [0.003, 1.467, 23.251], [1.996, 2.8, 23.213], [1.989, 4.261, 21.347], [7.941, 5.628, 17.323], [7.991, 7.02, 19.356], [2.001, 8.47, 19.33], [1.982, 9.882, 17.306], [0.009, 5.566, 21.332], [0.001, 7.023, 23.256], [2.031, 8.39, 23.275], [1.993, 9.88, 21.341], [3.9, 0.061, 17.196], [3.995, 1.454, 19.348], [6.066, 2.979, 19.322], [6.004, 4.253, 17.308], [4.051, 11.228, 21.429], [3.995, 1.463, 23.235], [5.999, 2.827, 23.274], [6.003, 4.252, 21.335], [4.05, 5.643, 17.298], [3.998, 7.02, 19.355], [5.992, 8.446, 19.473], [5.998, 9.885, 17.325], [3.986, 5.581, 21.353], [3.998, 7.011, 23.253], [5.96, 8.361, 23.165], [6.004, 9.87, 21.359], [0.079, 0.129, 25.205], [0.0, 1.469, 27.271], [1.923, 2.958, 27.312], [1.992, 4.252, 25.227], [7.945, 11.3, 29.279], [0.003, 1.467, 31.164], [1.996, 2.8, 31.127], [1.989, 4.261, 29.26], [7.941, 5.628, 25.237], [7.991, 7.02, 27.27], [2.001, 8.47, 27.244], [1.982, 9.882, 25.22], [0.009, 5.566, 29.246], [0.001, 7.023, 31.169], [2.031, 8.39, 31.188], [1.993, 9.88, 29.255], [3.9, 0.061, 25.11], [3.995, 1.454, 27.262], [6.066, 2.979, 27.235], [6.004, 4.253, 25.222], [4.051, 11.228, 29.342], [3.995, 1.463, 31.149], [5.999, 2.827, 31.187], [6.003, 4.252, 29.248], [4.05, 5.643, 25.212], [3.998, 7.02, 27.268], [5.992, 8.446, 27.387], [5.998, 9.885, 25.238], [3.986, 5.581, 29.266], [3.998, 7.011, 31.167], [5.96, 8.361, 31.079], [6.004, 9.87, 29.273]]}, "superlattice_after_relaxing": {"cell_A": [[7.992, 0.0, 0.0], [0.0, 11.302, 0.0], [0.0, 0.0, 32.186]], "symbols": ["Ge", "Ge", "Ge", "Ge", "Ge", "Ge", "Ge", "Ge", "Ge", "Ge", "Ge", "Ge", "Ge", "Ge", "Sn", "Ge", "Ge", "Ge", "Ge", "Ge", "Ge", "Ge", "Ge", "Ge", "Ge", "Ge", "Ge", "Ge", "Ge", "Sn", "Ge", "Sn", "Ge", "Ge", "Ge", "Ge", "Ge", "Ge", "Ge", "Ge", "Ge", "Ge", "Ge", "Ge", "Ge", "Ge", "Sn", "Ge", "Ge", "Ge", "Ge", "Ge", "Ge", "Ge", "Ge", "Ge", "Ge", "Ge", "Ge", "Ge", "Ge", "Sn", "Ge", "Sn", "Ga", "As", "Ga", "As", "Ga", "P", "Ga", "P", "Ga", "As", "Ga", "As", "Ga", "As", "Ga", "As", "Ga", "Sb", "Ga", "P", "Ga", "P", "Ga", "P", "Ga", "As", "Ga", "Sb", "Ga", "P", "Ga", "P", "Ga", "As", "Ga", "As", "Ga", "P", "Ga", "P", "Ga", "As", "Ga", "As", "Ga", "As", "Ga", "As", "Ga", "Sb", "Ga", "P", "Ga", "P", "Ga", "P", "Ga", "As", "Ga", "Sb", "Ga", "P", "Ga", "P"], "positions_A": [[7.996, 0.021, 0.978], [8.004, 1.531, 2.932], [1.993, 2.946, 2.998], [2.012, 4.234, 0.936], [0.059, 0.237, 4.994], [0.017, 1.524, 7.101], [2.0, 2.948, 7.124], [1.976, 4.29, 5.049], [0.014, 5.63, 1.06], [0.02, 7.115, 3.02], [1.995, 8.588, 3.007], [2.018, 9.911, 0.954], [7.971, 5.718, 5.053], [7.938, 7.042, 7.12], [1.92, 8.666, 7.091], [1.978, 10.088, 4.943], [3.994, 0.063, 1.051], [3.985, 1.541, 3.017], [6.001, 2.909, 2.986], [5.984, 4.257, 0.954], [3.935, 0.192, 5.045], [3.979, 1.517, 7.112], [5.99, 2.923, 7.119], [6.014, 4.25, 5.026], [3.985, 5.688, 0.954], [3.976, 7.123, 2.945], [5.998, 8.492, 2.93], [5.975, 9.921, 0.957], [4.012, 5.629, 4.894], [4.06, 7.025, 7.067], [6.085, 8.56, 7.195], [6.015, 9.973, 5.047], [7.98, 0.139, 9.163], [7.985, 1.529, 11.171], [1.981, 2.906, 11.174], [1.979, 4.292, 9.172], [0.056, 0.245, 13.228], [0.036, 1.522, 15.334], [1.996, 2.96, 15.269], [1.984, 4.311, 13.193], [0.003, 5.708, 9.162], [0.009, 7.137, 11.16], [1.992, 8.596, 11.21], [1.988, 10.065, 9.253], [7.981, 5.719, 13.176], [7.958, 6.936, 15.284], [1.914, 8.589, 15.269], [1.981, 10.098, 13.166], [4.013, 0.116, 9.145], [4.0, 1.534, 11.147], [6.006, 2.904, 11.218], [6.005, 4.282, 9.199], [3.931, 0.226, 13.196], [3.956, 1.517, 15.274], [5.993, 2.906, 15.332], [5.999, 4.288, 13.239], [3.986, 5.64, 9.232], [3.98, 7.135, 11.159], [5.993, 8.514, 11.096], [6.012, 9.986, 9.154], [3.998, 5.67, 13.116], [4.042, 6.926, 15.361], [6.094, 8.41, 15.248], [6.002, 9.992, 13.222], [0.066, 0.148, 17.366], [-0.014, 1.376, 19.478], [1.914, 2.831, 19.464], [1.964, 4.2, 17.416], [7.942, 11.198, 21.452], [0.003, 1.38, 23.32], [1.995, 2.716, 23.268], [1.994, 4.174, 21.394], [7.932, 5.599, 17.31], [7.985, 6.932, 19.393], [1.995, 8.368, 19.41], [1.949, 9.922, 17.488], [0.011, 5.483, 21.381], [0.003, 6.944, 23.309], [2.035, 8.311, 23.339], [1.997, 9.792, 21.408], [3.9, 0.011, 17.177], [4.013, 1.36, 19.379], [6.083, 2.88, 19.405], [6.035, 4.16, 17.396], [4.051, 11.149, 21.48], [3.995, 1.377, 23.298], [6.0, 2.742, 23.324], [6.0, 4.178, 21.396], [4.061, 5.483, 17.477], [4.001, 6.933, 19.461], [5.994, 8.356, 19.52], [6.017, 9.853, 17.385], [3.986, 5.504, 21.447], [3.996, 6.932, 23.337], [5.957, 8.279, 23.225], [5.999, 9.781, 21.412], [0.08, 0.049, 25.272], [0.002, 1.399, 27.328], [1.921, 2.892, 27.364], [1.992, 4.171, 25.275], [7.942, 11.203, 29.311], [-0.013, 1.354, 31.198], [1.998, 2.701, 31.207], [1.987, 4.17, 29.329], [7.941, 5.545, 25.292], [7.995, 6.93, 27.335], [2.001, 8.382, 27.285], [1.983, 9.805, 25.276], [0.005, 5.493, 29.332], [-0.008, 7.019, 31.244], [2.05, 8.372, 31.252], [1.989, 9.793, 29.275], [3.902, -0.016, 25.187], [3.995, 1.384, 27.35], [6.07, 2.906, 27.266], [6.004, 4.172, 25.26], [4.051, 11.124, 29.418], [4.011, 1.345, 31.244], [5.996, 2.742, 31.2], [6.007, 4.166, 29.272], [4.05, 5.556, 25.277], [3.995, 6.931, 27.325], [5.992, 8.347, 27.445], [5.999, 9.803, 25.302], [3.993, 5.495, 29.319], [4.007, 6.994, 31.178], [5.945, 8.416, 31.236], [6.007, 9.78, 29.317]]}, "run_times": ["r²SCAN+rVV10 relaxation of a strained layer in VASP, 2 runs (32 atoms): 2,295 to 2,312 s each on 16 vCPUs (AMD EPYC).", "r²SCAN and HSE06 levels of a strained layer in VASP, 2 runs (32 atoms): 3,353 to 4,309 s each on 16 vCPUs (AMD EPYC, Intel Xeon).", "r²SCAN levels of a strained layer, without and with spin–orbit coupling, in VASP, 2 runs (32 atoms): 662 to 1,283 s each on 16 vCPUs (AMD EPYC).", "r²SCAN relaxation of the superlattice in VASP (128 atoms): 3,224 s on 60 vCPUs (AMD EPYC)."]}